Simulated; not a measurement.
{"series": "The B–V system (further candidates)", "what_changes": "the structure, and the share of V where the formulas differ", "about": "These values are gathered from the members' own records, and the series may have further members that aren't given here. A pair of members is compared in the methods that have both. The methods disagree on it if two put it in opposite orders, each by more than any stated margin, and it's otherwise too close to tell if one is within that margin. Signs are counted likewise. A percentage is null where the mean size is within the margin. Agreement between methods doesn't show that they're right.", "quantities": [{"quantity": "the mean ρλ at 295 K, in 1e-16 Ω m²", "methods_and_checks": ["Plane-wave PAW DFT in our DFT code, on perfect crystals, each at its functional's own 0 K lattice."], "members": [{"member": "VB2 (space group P6/mmm)", "note": "In HSE06 the program warned of a possible lower state, with a gap or unpaired spins, though true metals can get that warning too. A search of the primitive cell found one 0.51 meV an atom lower, with moments of up to 0.15 µB. All other HSE06 values here are of the higher state. In HSE06 the lower one's mean ρλ is 8.04e-16 Ω m², or 1.05 times the higher one's. Hybrids tend to overstate metals' magnetism, and no finer mesh was tried, so the real crystal may have no such state.", "r²SCAN": 7.26, "PBEsol": 7.07, "RPBE": 7.29, "r²SCAN with spin–orbit coupling": 7.26, "LAK": 7.18, "TASK": 7.38, "HSE06": 7.62}, {"member": "V2B3 (space group Cmcm)", "note": "In HSE06 the program warned of a possible lower state, with a gap or unpaired spins, though true metals can get that warning too. A search of the primitive cell found none.", "r²SCAN": 10.1, "PBEsol": 10.0, "RPBE": 10.3, "r²SCAN with spin–orbit coupling": 10.1, "LAK": 10.1, "TASK": 10.1, "HSE06": 10.3}, {"member": "V3B4 (space group Immm)", "note": "In HSE06 the program warned of a possible lower state, with a gap or unpaired spins, though true metals can get that warning too. A search of the primitive cell found none.", "r²SCAN": 9.37, "PBEsol": 9.01, "RPBE": 9.37, "r²SCAN with spin–orbit coupling": 9.4, "LAK": 9.44, "TASK": 9.44, "HSE06": 9.85}, {"member": "VB (space group Cmcm)", "r²SCAN": 13.4, "PBEsol": 12.7, "RPBE": 13.3, "r²SCAN with spin–orbit coupling": 13.5, "LAK": 13.6, "TASK": 13.5, "HSE06": 14.5, "r²SCAN in VASP": 13.3}, {"member": "V3B2 (space group P4/mbm)", "note": "In HSE06 the program warned of a possible lower state, with a gap or unpaired spins, though true metals can get that warning too. A search of the primitive cell found one 3.7 meV an atom lower, with opposed moments of up to 0.74 µB. All other HSE06 values here are of the higher state. In HSE06 the lower one's mean ρλ is 15.9e-16 Ω m², or 1.04 times the higher one's. Hybrids tend to overstate metals' magnetism, and no finer mesh was tried, so the real crystal may have no such state.", "r²SCAN": 13.8, "PBEsol": 13.1, "RPBE": 13.7, "r²SCAN with spin–orbit coupling": 13.8, "LAK": 14.2, "TASK": 13.9, "HSE06": 15.3}], "agreement": {"margin": 0.05, "all methods": {"on_each_member's_sign": {"agree": 5, "disagree": 0}, "on_each_pair's_order": {"agree": 10, "disagree": 0}}, "PBEsol against r²SCAN": {"on_each_member's_sign": {"agree": 5, "disagree": 0}, "on_each_pair's_order": {"agree": 10, "disagree": 0}, "mean_difference": -0.41, "mean_absolute_difference_as_percent_of_the_mean_size": 3.8, "mean_absolute_difference_in_changes_between_members_as_percent_of_their_mean_size": 10.0}, "RPBE against r²SCAN": {"on_each_member's_sign": {"agree": 5, "disagree": 0}, "on_each_pair's_order": {"agree": 10, "disagree": 0}, "mean_difference": 0.006, "mean_absolute_difference_as_percent_of_the_mean_size": 0.8, "mean_absolute_difference_in_changes_between_members_as_percent_of_their_mean_size": 4.3}, "r²SCAN with spin–orbit coupling against r²SCAN": {"on_each_member's_sign": {"agree": 5, "disagree": 0}, "on_each_pair's_order": {"agree": 10, "disagree": 0}, "mean_difference": 0.026, "mean_absolute_difference_as_percent_of_the_mean_size": 0.2, "mean_absolute_difference_in_changes_between_members_as_percent_of_their_mean_size": 1.3}, "LAK against r²SCAN": {"on_each_member's_sign": {"agree": 5, "disagree": 0}, "on_each_pair's_order": {"agree": 10, "disagree": 0}, "mean_difference": 0.118, "mean_absolute_difference_as_percent_of_the_mean_size": 1.4, "mean_absolute_difference_in_changes_between_members_as_percent_of_their_mean_size": 6.8}, "TASK against r²SCAN": {"on_each_member's_sign": {"agree": 5, "disagree": 0}, "on_each_pair's_order": {"agree": 10, "disagree": 0}, "mean_difference": 0.078, "mean_absolute_difference_as_percent_of_the_mean_size": 0.7, "mean_absolute_difference_in_changes_between_members_as_percent_of_their_mean_size": 1.6}, "HSE06 against r²SCAN": {"on_each_member's_sign": {"agree": 5, "disagree": 0}, "on_each_pair's_order": {"agree": 10, "disagree": 0}, "mean_difference": 0.728, "mean_absolute_difference_as_percent_of_the_mean_size": 6.7, "mean_absolute_difference_in_changes_between_members_as_percent_of_their_mean_size": 19.5}}}, {"quantity": "the bulk's mean phonon-limited resistivity at 295 K, in µΩ cm", "methods_and_checks": ["Plane-wave PAW DFT in our DFT code, on perfect crystals, each at its functional's own 0 K lattice. The linearised Boltzmann equation was solved with harmonic phonons and their couplings from density-functional perturbation theory. It leaves out thermal expansion, anharmonicity, defects, and scattering by other electrons or by spins. A mean resistivity is that of the mean conductivity. A mean free path is the Fermi surface's ρλ over the resistivity, unless it's weighted by the current. This method missed its lab check. At room temperature the main method differed from the measured phonon-limited resistivities of 10 compounds by a factor of 1.6 on average (7 too low). Studies of one compound can differ by 70%. It differed from 16 less certain values, most of which include defects' resistance, by a factor of 1.9 on average (15 too low)."], "members": [{"member": "VB2 (space group P6/mmm)", "r²SCAN": 7.86, "PBEsol": 7.21, "RPBE": 8.55}, {"member": "V2B3 (space group Cmcm)", "r²SCAN": 12.8, "PBEsol": 11.2, "RPBE": 13.3}, {"member": "V3B4 (space group Immm)", "r²SCAN": 9.96, "PBEsol": 8.97, "RPBE": 10.5}, {"member": "VB (space group Cmcm)", "r²SCAN": 9.85, "PBEsol": 8.79, "RPBE": 10.3}, {"member": "V3B2 (space group P4/mbm)", "r²SCAN": 9.54, "PBEsol": 8.94, "RPBE": 10.2}], "agreement": {"margin": 0.05, "all methods": {"on_each_member's_sign": {"agree": 5, "disagree": 0}, "on_each_pair's_order": {"agree": 8, "disagree": 1, "too_close_to_tell": 1}}, "PBEsol against r²SCAN": {"on_each_member's_sign": {"agree": 5, "disagree": 0}, "on_each_pair's_order": {"agree": 8, "disagree": 1, "too_close_to_tell": 1}, "mean_difference": -0.98, "mean_absolute_difference_as_percent_of_the_mean_size": 9.8, "mean_absolute_difference_in_changes_between_members_as_percent_of_their_mean_size": 23.4}, "RPBE against r²SCAN": {"on_each_member's_sign": {"agree": 5, "disagree": 0}, "on_each_pair's_order": {"agree": 10, "disagree": 0}, "mean_difference": 0.568, "mean_absolute_difference_as_percent_of_the_mean_size": 5.7, "mean_absolute_difference_in_changes_between_members_as_percent_of_their_mean_size": 6.2}}}, {"quantity": "the mean resistivity of a 10 nm square line with diffuse walls at 295 K, in µΩ cm", "methods_and_checks": ["Plane-wave PAW DFT in our DFT code, on perfect crystals, each at its functional's own 0 K lattice. Each film or square line is a flawless single crystal at 295 K, with the bulk's bands, and with walls that are assumed to scatter every electron diffusely. Grain boundaries, liners, surface states and confinement are left out, so the narrowest widths only show that model's limit. It's solved in the relaxation-time approximation, in which each state takes the transport time of the nearest patch of the Fermi surface in the bulk's full Boltzmann solution for scattering by phonons. A mean is over 192 evenly spread orientations, as for long grains in series. This model passed its lab check on elemental metals' films. With diffuse faces the main method differed from 16 measured rises in resistivity of thin single-crystal films, of 6 elemental metals and nearly all from one laboratory, by 39% on average (12 too low), where our limit for passing is 50%, and gave about half of the one magnet's. It differed from 12 less certain values by a factor of 1.5 on average. An earlier study of this model missed a stricter limit on more films. Lines are unchecked. No compound has a firm check."], "members": [{"member": "VB2 (space group P6/mmm)", "r²SCAN": 15.1, "PBEsol": 14.1, "RPBE": 15.7}, {"member": "V2B3 (space group Cmcm)", "r²SCAN": 23.7, "PBEsol": 22.2, "RPBE": 24.4}, {"member": "V3B4 (space group Immm)", "r²SCAN": 19.1, "PBEsol": 17.8, "RPBE": 19.7}, {"member": "VB (space group Cmcm)", "r²SCAN": 24.1, "PBEsol": 22.2, "RPBE": 24.5}, {"member": "V3B2 (space group P4/mbm)", "r²SCAN": 24.9, "PBEsol": 23.3, "RPBE": 25.5}], "agreement": {"margin": 0.2, "all methods": {"on_each_member's_sign": {"agree": 5, "disagree": 0}, "on_each_pair's_order": {"agree": 9, "disagree": 0, "too_close_to_tell": 1}}, "PBEsol against r²SCAN": {"on_each_member's_sign": {"agree": 5, "disagree": 0}, "on_each_pair's_order": {"agree": 9, "disagree": 0, "too_close_to_tell": 1}, "mean_difference": -1.46, "mean_absolute_difference_as_percent_of_the_mean_size": 6.8, "mean_absolute_difference_in_changes_between_members_as_percent_of_their_mean_size": 8.5}, "RPBE against r²SCAN": {"on_each_member's_sign": {"agree": 5, "disagree": 0}, "on_each_pair's_order": {"agree": 9, "disagree": 0, "too_close_to_tell": 1}, "mean_difference": 0.58, "mean_absolute_difference_as_percent_of_the_mean_size": 2.7, "mean_absolute_difference_in_changes_between_members_as_percent_of_their_mean_size": 2.4}}}]}